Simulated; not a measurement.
{"formula": "TiCoSb", "space_group": "F-43m", "property": "the elastic constants, and the bulk, shear and Young's moduli", "method": {"name": "small strains, starting from the crystal as relaxed in revPBE+D3", "program": "our DFT code", "run_in": "revPBE+D3", "as_run": ["Our DFT code strained the relaxed crystal, in revPBE+D3."], "in_general": "The cell is strained slightly along each independent direction, its atoms are relaxed, and the elastic constants are read from the stresses, in the ground state's own method and magnetic order. The moduli are Hill's means for a dense polycrystal at 0 K. They say how a perfect crystal gives at first, and nothing of when it yields or breaks. Our DFT code, VASP or ABINIT gives the forces and stresses, and our own scripts fit the constants to them. Outside our DFT code they also relax the atoms, and they correct VASP's stress for its cutoff."}, "notes": ["Our DFT code strained the relaxed crystal, in revPBE+D3."], "values": {"bulk_modulus_in_GPa": 162, "shear_modulus_in_GPa": 88, "Young's_modulus_in_GPa": 223}, "structure": {"cell": {"a": 5.787}, "sites": [["Ti", "4a", 0, 0, 0], ["Co", "4c", 0.25, 0.25, 0.25], ["Sb", "4b", 0.5, 0.5, 0.5]], "relaxed_in": "revPBE+D3", "starting_structure": "a calculated one from the Materials Project"}, "notes_on_the_results": {"notes": ["Elastic constants in GPa (atoms relaxed under strains of about 1%): C₁₁ = 299, C₁₂ = 93.3, C₄₄ = 78.7.", "A polycrystal, by Hill's mean: bulk modulus 162 GPa, shear modulus 87.7 GPa, Young's modulus 223 GPa, Poisson's ratio 0.27."]}, "run_times": {"this_calculation": ["Our DFT code, revPBE+D3 relaxation in a fixed cell for the elastic constants, 2 runs (3 atoms, 7×7×7 k-mesh, 3 steps): 6 s each on 4 vCPUs (Intel Xeon)."]}}